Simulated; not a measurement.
{"formula": "Sr3Ni2Cu4P6", "space_group": "Immm", "property": "orbital make-up of the electronic states", "method": {"name": "r²SCAN, with Löwdin's projections of the states", "program": "our DFT code", "known_error": "In our tests on 61 crystals, our DFT code and VASP agreed within 0.05 eV on a centre and 1 point on a share nine times in ten, but another choice of orbitals often changes a share by 10 to 60% of itself, and typically moves a centre by 0.1 eV, or by 0.3 for an early metal's d and 0.7 for a metal's p."}, "notes": ["Our DFT code projects the states on free atoms' orbitals, made orthogonal by Löwdin's method, and our own script averages over energy, so counts and shares are approximate.", "A shell's centre is the mean energy of the middle 80% of its filled states, over all its element's atoms, and its marks are the means around their 10% and 90% points. Its count includes its share of the bonds, so a formally empty shell has one too.", "Energies are from the Fermi level, and states are counted down to −12 eV, or −17 for P 3p. A shell may have gaps between its marks, so its centre is a mean and needn't be a level. Weight in a distant band can pull a mark far out, and the centre too.", "Densities of states are of both spins, and are converged to about 5%, except beside narrow peaks and in dips. Those at the Fermi level are averaged over about 0.1 eV, so beside a steep edge they take in its tail.", "The rest of the states lies in shells that aren't named, such as most elements' outer s, or in no orbital, as between the atoms. Most metals' empty p shells aren't projected on, so their neighbours' counts and shares take in part of that weight.", "The empty d shell of Sr is projected on for the shares, and not for the counts.", "The d shell of Sr is wide enough to take in part of the neighbours' states, so its weight at the Fermi level can be too high."], "values": {"filled_shells": {"Ni 3d": {"electrons_per_atom": 8.9, "centre_eV": -2.1, "lower_mark_eV": -4.0, "upper_mark_eV": -0.7}, "Cu 3d": {"electrons_per_atom": 9.7, "centre_eV": -3.6, "lower_mark_eV": -4.9, "upper_mark_eV": -2.1}, "P 3p": {"electrons_per_atom": 4.2, "centre_eV": -3.82, "lower_mark_eV": -6.2, "upper_mark_eV": -0.7}}, "states_at_the_fermi_level_per_eV_per_atom": 0.37, "mean_states_per_eV_per_atom_in_ranges_from_the_fermi_level": {"−1.5 to 0 eV": 0.64, "−0.3 to 0 eV": 0.4, "0 to 0.3 eV": 0.37, "0 to 1.5 eV": 0.28}, "shares_at_the_fermi_level_percent": {"P 3p": 46, "Ni 3d": 23, "Cu 3d": 12, "Sr 4d": 10, "the rest": 9}, "states_at_the_fermi_level_per_eV_per_atom_of_its_element": {"Sr 4d": 0.19, "Ni 3d": 0.65, "Cu 3d": 0.16, "P 3p": 0.42}}, "structure": {"cell": {"a": 3.971, "b": 10.603, "c": 11.939}, "sites": [["Sr", "2a", 0, 0, 0], ["Sr", "4i", 0, 0, 0.3144], ["Ni", "4h", 0, 0.2231, 0.5], ["Cu", "8l", 0, 0.2621, 0.1602], ["P", "4g", 0, 0.3922, 0], ["P", "8l", 0, 0.3483, 0.3442]], "relaxed_in": "r²SCAN", "starting_structure": "a calculated one, made by putting other elements into a structure from the Materials Project or the Crystallography Open Database and relaxing it with the learned potential PET-OMat"}, "ground_state": {"method": "r²SCAN", "program": "our DFT code", "energy_above_hull_meV_per_atom": 41, "magnetic_order": "none"}, "notes_on_the_results": {"notes": ["Within 1.5 eV of the Fermi level the density of states, per eV and atom and averaged over about 0.1 eV, is highest (0.80) at −0.80 eV. Within 1.5 eV of the Fermi level it is lowest (0.15) at the upper end of that range."]}, "run_times": {"this_property": ["Our DFT code, r²SCAN single point with density of states, 2 runs (15 atoms, 10×10×10 k-mesh, 18×18×18 k-mesh for the density of states): 2.0 to 2.7 min each on 16 vCPUs (AMD EPYC).", "Of these, the runs added for the analysis of the shells (methods run: r²SCAN) used 43 vCPU-minutes.", "Of these, the runs added for the analysis of the Fermi level (methods run: r²SCAN) used 33 vCPU-minutes.", "A calculation may also rest on runs that weren't added for it."]}}